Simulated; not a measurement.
{"formula": "RbDyZnTe3", "space_group": "Cmcm", "property": "phonon spectrum", "method": {"name": "harmonic phonons by finite displacements in r²SCAN+rVV10", "program": "Our DFT code for the forces and phonopy 4.13 for the interpolation, with our own scripts for the force constants and sums", "known_error": "In our tests of r²SCAN on insulators without moments, the highest optical frequency at Γ, without any longitudinal shift, was typically 1.3% from the measured one (91 crystals) and the entropy at 298 K 1.2% (62), with nine in ten within about 6 and 4%, but one soft polar mode was 30% too low."}, "notes": ["The force constants are from frozen waves at 6 distinct wavevectors, on a superlattice that is at least 8 Å across.", "The LO–TO splitting is from Born charges and ε∞ found by perturbation theory in our DFT code with r²SCAN.", "The optical frequencies at Γ are without the shift of the longitudinal modes.", "On a superlattice under 10 Å across the displacements may be off by 5% or more, since it has few of the long waves on which they rest.", "The sums over the modes are given whether or not the crystal survives to each temperature, and leave out anharmonicity and thermal expansion.", "The sums also lack the part of the 4f electrons that are held in the core.", "An instability between the calculated wavevectors could be missed, as could a weak one to a uniform strain.", "The Debye temperature is that of a Debye spectrum with the same mean frequency, and can lie far from the usual one, which rests on the sound waves.", "The dispersion's lines are in the reciprocal axes of the conventional cell, and run from Γ up to the wave that doubles the primitive cell. A point with * is interpolated, which is least sure for the lowest branches, and can make a real mode imaginary. At ζ = 0 the longitudinal modes have their shift for that direction. On a superlattice under 10 Å across, a low mode with * can be off by half or more, as one was in our test of HfVGe.", "Wavevectors q are in the reciprocal axes of the conventional cell. After ≡ comes the shortest equivalent one.", "Our tests of these vibrations against measurement had no crystal with a partly filled 4f shell in the core.", "The values leave out spin–orbit coupling.", "The remaining notes are on the crystal's structure and ground state.", "Dy is calculated as trivalent, with its 4f electrons held in the core, so their moment and levels are left out. Its PAW file is pslibrary's, regenerated with an added f projector that was set by agreement with VASP.", "The gap in r²SCAN+rVV10 is typically 20 to 30% too narrow, by our tests.", "With spin–orbit coupling a gap in r²SCAN+rVV10 is usually too narrow, so it needn't be nearer the real one than the gap without.", "The ground state's values with spin–orbit coupling are our DFT code's without it, plus the changes that VASP finds in r²SCAN, since our DFT code can't add it with our PAW files that hold 4f electrons in the core."], "caution": "The crystal's structure or ground state is in some doubt; see the notes after the results.", "values": {"has_imaginary_modes": false, "highest_frequency_cm-1": 196, "optical_frequencies_at_gamma_cm-1": [27, 40, 47, 48, 54, 59, 63, 64, 64, 68, 71, 72, 76, 81, 94, 98, 98, 106, 106, 110, 118, 124, 125, 126, 127, 127, 135, 135, 144, 165, 185, 188, 189], "highest_longitudinal_frequency_at_gamma_cm-1": 196, "frequencies_at_zone_boundary_cm-1": {"q = (1, 0, 0) ≡ (0, 1, 0)": [11, 25, 26, 33, 40, 46, 48, 48, 52, 54, 64, 65, 66, 72, 72, 82, 84, 93, 98, 103, 106, 107, 110, 117, 124, 125, 126, 128, 130, 134, 136, 144, 166, 184, 191, 193], "q = (0, 0, 1/2)": [14, 14, 25, 25, 42, 42, 55, 55, 58, 58, 65, 65, 71, 71, 77, 77, 82, 82, 96, 96, 106, 106, 114, 114, 125, 125, 126, 126, 135, 135, 152, 152, 174, 174, 195, 195], "q = (1, 0, 1/2) ≡ (0, 1, 1/2)": [24, 24, 33, 33, 41, 41, 53, 53, 55, 55, 62, 62, 68, 68, 76, 76, 88, 88, 96, 96, 106, 106, 113, 113, 126, 126, 127, 127, 136, 136, 145, 145, 174, 174, 193, 193], "q = (1/2, 1/2, 0)": [41, 43, 47, 49, 53, 54, 55, 60, 63, 65, 68, 75, 75, 80, 80, 89, 89, 97, 98, 107, 108, 120, 120, 121, 124, 124, 124, 131, 132, 133, 141, 153, 157, 163, 182, 190], "q = (1/2, 1/2, 1/2)": [43, 43, 50, 50, 56, 56, 59, 59, 66, 66, 70, 70, 74, 74, 81, 81, 93, 93, 103, 103, 114, 114, 121, 121, 122, 122, 129, 129, 132, 132, 152, 152, 157, 157, 187, 187]}, "dispersion_cm-1": {"(ζ, 0, 0)": {"ζ = 0": [0, 0, 0, 27, 40, 47, 48, 54, 59, 63, 64, 64, 68, 71, 72, 76, 81, 94, 98, 98, 105, 110, 118, 120, 123, 125, 126, 127, 135, 135, 144, 159, 165, 185, 188, 189], "ζ = 1/2*": [42, 45, 47, 47, 53, 55, 55, 59, 63, 65, 69, 74, 74, 80, 82, 89, 91, 96, 97, 107, 108, 120, 120, 121, 123, 124, 125, 131, 132, 133, 141, 153, 157, 163, 182, 190], "ζ = 1": [11, 25, 26, 33, 40, 46, 48, 48, 52, 54, 64, 65, 66, 72, 72, 82, 84, 93, 98, 103, 106, 107, 110, 117, 124, 125, 126, 128, 130, 134, 136, 144, 166, 184, 191, 193]}, "(0, ζ, 0)": {"ζ = 0": [0, 0, 0, 27, 40, 47, 48, 54, 59, 63, 64, 64, 68, 71, 72, 76, 92, 94, 98, 98, 105, 106, 110, 118, 124, 125, 126, 127, 127, 135, 135, 148, 165, 188, 189, 191], "ζ = 1/2*": [8, 17, 22, 27, 40, 46, 48, 50, 56, 57, 64, 68, 68, 69, 72, 80, 89, 94, 98, 100, 106, 107, 110, 118, 124, 125, 126, 127, 129, 134, 136, 146, 166, 185, 191, 192], "ζ = 1": [11, 25, 26, 33, 40, 46, 48, 48, 52, 54, 64, 65, 66, 72, 72, 82, 84, 93, 98, 103, 106, 107, 110, 117, 124, 125, 126, 128, 130, 134, 136, 144, 166, 184, 191, 193]}, "(0, 0, ζ)": {"ζ = 0": [0, 0, 0, 27, 40, 47, 48, 54, 59, 63, 64, 64, 71, 72, 75, 76, 81, 94, 98, 98, 105, 106, 110, 118, 123, 126, 127, 127, 133, 135, 144, 158, 165, 185, 189, 196], "ζ = 1/4*": [7, 13, 21, 27, 35, 50, 51, 51, 58, 63, 64, 65, 71, 72, 75, 78, 80, 91, 94, 97, 106, 106, 112, 117, 124, 126, 126, 127, 134, 136, 146, 156, 168, 181, 192, 196], "ζ = 1/2": [14, 14, 25, 25, 42, 42, 55, 55, 58, 58, 65, 65, 71, 71, 77, 77, 82, 82, 96, 96, 106, 106, 114, 114, 125, 125, 126, 126, 135, 135, 152, 152, 174, 174, 195, 195]}}, "density_of_states": {"bin_width_cm-1": 10, "percent_of_modes": [0, 1, 2, 3, 7, 11, 9, 8, 7, 5, 7, 4, 13, 7, 3, 3, 3, 1, 4, 2]}, "mean_frequency_cm-1": 98, "mean_frequency_by_element_cm-1": {"Rb": 68, "Dy": 92, "Zn": 128, "Te": 100}, "debye_temperature_of_the_mean_frequency_K": 188, "widest_gap_cm-1": 0, "zero_point_energy_meV_per_atom": 18.2, "vibrational_free_energy_meV_per_atom": {"50 K": 17, "100 K": 8, "200 K": -23, "298 K": -66, "600 K": -242, "1000 K": -535}, "vibrational_entropy_J_per_K_mol_atoms": {"50 K": 9.2, "100 K": 21.4, "200 K": 37.1, "298 K": 46.7, "600 K": 63.9, "1000 K": 76.6}, "isochoric_heat_capacity_J_per_K_mol_atoms": {"50 K": 13.9, "100 K": 20.8, "200 K": 23.8, "298 K": 24.4, "600 K": 24.8, "1000 K": 24.9}, "isochoric_specific_heat_at_298_K_J_per_g_K": 0.21, "mean_on_site_force_constant_N_per_m": {"Rb": 25, "Dy": 98, "Zn": 74, "Te": 87}, "rms_displacement_along_one_axis_at_298_K_Å": {"Rb": 0.164, "Dy": 0.116, "Zn": 0.132, "Te": 0.116}, "rms_displacement_along_one_axis_at_0_K_Å": {"Rb": 0.057, "Dy": 0.039, "Zn": 0.051, "Te": 0.041}, "rms_displacement_by_axis_at_298_K_Å": {"Rb": {"a": 0.139, "b": 0.146, "c": 0.201}, "Dy": {"a": 0.101, "b": 0.135, "c": 0.108}, "Zn": {"a": 0.127, "b": 0.146, "c": 0.12}, "Te": {"a": 0.109, "b": 0.123, "c": 0.116}}}, "structure": {"cell": {"a": 4.369, "b": 15.958, "c": 11.58}, "sites": [["Rb", "4c", 0, 0.2525, 0.25], ["Dy", "4a", 0, 0, 0], ["Zn", "4c", 0, 0.5389, 0.25], ["Te", "4c", 0, 0.9357, 0.25], ["Te", "8f", 0, 0.3716, 0.5591]], "relaxed_in": "r²SCAN+rVV10", "starting_structure": "a calculated one from the Open Quantum Materials Database"}, "ground_state": {"method": "r²SCAN+rVV10", "program": "our DFT code", "energy_above_hull_meV_per_atom": 0, "magnetic_order_without_4f_moments": "none"}, "notes_on_the_results": {"notes": ["The zone's boundary is listed only where a wave doubles the cell. The softest mode there has 53% of its kinetic energy on Te, 28% on Dy and 12% on Rb, and moves the atoms mostly along c.", "The spectrum has no gap wider than 6 cm⁻¹.", "The remaining notes are on the crystal's structure and ground state.", "The ground state's band edges weren't searched for again with spin–orbit coupling, so its gap with that may be too wide."]}, "run_times": {"this_property": ["Our DFT code, r²SCAN+rVV10 single point (12 atoms, 80 k-points): 35 s on 4 vCPUs (AMD EPYC).", "Our DFT code, r²SCAN+rVV10 single point, 55 runs: from 16 s (12 atoms, 80 k-points) to 43 s (24 atoms, 40 k-points) on 16 vCPUs, summing to 26 min.", "Our DFT code, r²SCAN DFPT permittivity and Born charges with their ground state (12 atoms, 48 k-points, 768-point k-mesh for the field's response in a reduced basis): 7.0 min on 16 vCPUs (AMD EPYC).", "phonopy, phonon spectrum and thermal properties from given force constants (12 atoms): 2 s on 4 vCPUs (AMD EPYC).", "phonopy, phonon density of states from given force constants (12 atoms): 2 s on 4 vCPUs (AMD EPYC).", "phonopy, phonon dispersion from given force constants (12 atoms): 2 s on 4 vCPUs (AMD EPYC).", "Together these used 8.9 vCPU-hours."]}}